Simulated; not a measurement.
{"formula": "SbF3", "space_group": "Ama2", "property": "the formation energy and the cohesive energy", "method": {"name": "the RPA on formation and cohesion, starting from the crystal as relaxed in r²SCAN+rVV10", "program": "VASP 6.6.1", "as_run": ["VASP calculated the energy by the RPA, with exact exchange, on r²SCAN's orbitals, for the structure that r²SCAN+rVV10 relaxed, and moved no atom."], "by_quantity": ["formation energy, cohesive energy: RPA"], "in_general": "Exact exchange plus correlation in the random-phase approximation (RPA), on r²SCAN's orbitals, for the relaxed crystal, its elements and most free atoms, without vibrations. It takes metals and magnets. In our tests it missed 41 measured formation enthalpies by 0.05 eV per atom on average, and r²SCAN by 0.07. Twelve light insulators' cohesive energies were 0.1 to 0.4 eV per atom below the measurements in Goldzak et al. (2022). VASP gives the exchange and correlation energies. In a second check, our DFT code repeats them for the crystal and most elements, but no free atom. Our own scripts combine and extrapolate runs with several cutoffs, k-meshes, boxes and frozen cores.", "caveats": ["In our tests the RPA bound most nonmagnetic oxides and fluorides too weakly, usually by under 0.1 eV per atom, and at worst by about 0.2.", "The error is judged from the changes with the k-mesh and from tests against a second program. The cohesive energy's error also has an allowance for the free atoms, which is largest, and partly a guess, for an open d shell. Both errors leave out the RPA's own error.", "The RPA's orbitals, r²SCAN's and not PBEsol's, were chosen here partly because they matched measured energies and volumes slightly better, in tests that may have included this crystal."]}, "notes": ["VASP calculated the energy by the RPA, with exact exchange, on r²SCAN's orbitals, for the structure that r²SCAN+rVV10 relaxed, and moved no atom.", "The exact exchange has a correction for the frozen outer core of Sb, from separate runs with and without those shells in the valence.", "The error is judged from the changes with the k-mesh and from tests against a second program. The cohesive energy's error also has an allowance for the free atoms, which is largest, and partly a guess, for an open d shell. Both errors leave out the RPA's own error. Between two forms of one formula the elements cancel, which usually leaves an error of 0.01 to 0.025 eV per atom. The calculations went as far as 32 k-points for SbF₃, with reduced cutoffs on the finest mesh."], "structure": {"cell": {"a": 7.207, "b": 7.296, "c": 4.722}, "sites": [["Sb", "4b", 0.25, 0.2061, 0], ["F", "4b", 0.25, 0.4616, 0.1397], ["F", "8c", 0.0715, 0.2945, 0.7154]], "relaxed_in": "r²SCAN+rVV10", "starting_structure": "a measured one from the Crystallography Open Database"}, "values": {"formation_energy_by_the_RPA_in_eV_per_atom": -2.36, "cohesive_energy_by_the_RPA_in_eV_per_atom": 3.58}, "notes_on_the_results": {"notes": ["Formation energy by the RPA: −2.36 ± 0.03 eV per atom, from rhombohedral Sb (space group R-3m) and F₂ molecules, whose energies were found beforehand. Solid Sb is as r²SCAN+rVV10 relaxed it.", "r²SCAN+rVV10 itself gives a formation energy of −2.510 eV per atom. In our tests the RPA bound most nonmagnetic oxides and fluorides too weakly, usually by under 0.1 eV per atom, and at worst by about 0.2.", "Cohesive energy by the RPA: 3.58 ± 0.05 eV per atom, from free atoms, without zero-point motion. For comparison, it gives 2.73 for rhombohedral Sb and 0.72 for F₂ molecules, in eV per atom.", "r²SCAN+rVV10 itself gives a cohesive energy of 3.87 eV per atom. On the same structure as the RPA, exact exchange alone gives 1.9 eV per atom."], "on_the_method": {"uncertainty_of_the_calculation": {"formation energy": "0.03 eV per atom", "cohesive energy": "0.05 eV per atom"}}}, "run_times": {"this_calculation": ["Choice of k-meshes: 1 s on 4 vCPUs (AMD EPYC).", "VASP, r²SCAN ground state, 4 runs (8 atoms): from 27 s (18 k-points) to 3.8 min (864 k-points) on 16 vCPUs, summing to 5.4 min.", "VASP, RPA@r²SCAN total energy with its ground state (8 atoms, 2×2×2 k-mesh, 540 eV cutoff, all bands, 360 eV response cutoff): 32 min on 32 vCPUs (Intel Xeon).", "VASP, EXX@r²SCAN energy with its ground state, 2 runs (8 atoms, 18 k-points): 56 to 87 s each on 16 vCPUs (Intel Xeon).", "VASP, RPA@r²SCAN total energy at reduced cutoffs with its ground state, 2 runs (8 atoms, 400 eV cutoff, bands to 220 eV, 150 eV response cutoff): 2.0 min (2×2×2 k-mesh) and 5.3 min (18 k-points) on 16 vCPUs (AMD EPYC).", "VASP, RPA@r²SCAN total energy at reduced cutoffs with its ground state (8 atoms, 32 k-points, 400 eV cutoff, bands to 220 eV, 150 eV response cutoff): 11 min on 32 vCPUs (AMD EPYC).", "Together these used 27 vCPU-hours."]}}